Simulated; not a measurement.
{"formula": "Ce2Ir7", "space_group": "R-3m", "property": "orbital make-up of the electronic states", "method": {"name": "r²SCAN, with Löwdin's projections of the states", "program": "our DFT code", "known_error": "In our tests on 61 crystals, our DFT code and VASP agreed within 0.05 eV on a centre and 1 point on a share nine times in ten, but another choice of orbitals often changes a share by 10 to 60% of itself, and typically moves a centre by 0.1 eV, or by 0.3 for an early metal's d and 0.7 for a metal's p."}, "notes": ["Our DFT code projects the states on free atoms' orbitals, made orthogonal by Löwdin's method, and our own script averages over energy, so counts and shares are approximate.", "A shell's centre is the mean energy of the middle 80% of its filled states, over all its element's atoms, and its marks are the means around their 10% and 90% points. Its count includes its share of the bonds, so a formally empty shell has one too.", "Energies are from the Fermi level, and states are counted down to −12 eV, or −17 for Ce 5d. A shell may have gaps between its marks, so its centre is a mean and needn't be a level. Weight in a distant band can pull a mark far out, and the centre too.", "Densities of states are of both spins, and are converged to about 5%, except beside narrow peaks and in dips. Those at the Fermi level are averaged over about 0.1 eV, so beside a steep edge they take in its tail.", "The rest of the states lies in shells that aren't named, such as most elements' outer s, or in no orbital, as between the atoms. Most metals' empty p shells aren't projected on, so their neighbours' counts and shares take in part of that weight.", "The d shell of Ce is wide enough to take in part of the neighbours' states, so its weight in the filled states and at the Fermi level can be too high.", "These states are calculated without spin–orbit coupling, which would split Ce 4f and Ir 5d.", "The remaining notes are on the crystal's structure and ground state.", "r²SCAN leaves the 4f electron of trivalent Ce at the Fermi level, which can make an insulator a metal. A partly filled 4f shell has several states in r²SCAN, and a calculation can end in one that is up to 0.1 eV per atom above the lowest."], "caution": "The crystal's structure or ground state is in some doubt; see the notes after the results.", "values": {"filled_shells": {"Ce 5d": {"electrons_per_atom": 2.4, "centre_eV": -3.02, "lower_mark_eV": -5.9, "upper_mark_eV": -0.7}, "Ce 4f": {"electrons_per_atom": 1.1, "centre_eV": -0.95, "lower_mark_eV": -3.3, "upper_mark_eV": -0.1}, "Ir 5d": {"electrons_per_atom": 7.8, "centre_eV": -3.15, "lower_mark_eV": -5.7, "upper_mark_eV": -0.7}}, "states_at_the_fermi_level_per_eV_per_atom": 0.9, "mean_states_per_eV_per_atom_in_ranges_from_the_fermi_level": {"−1.5 to 0 eV": 1.29, "−0.3 to 0 eV": 1.05, "0 to 0.3 eV": 0.92, "0 to 1.5 eV": 2.47}, "shares_at_the_fermi_level_percent": {"Ir 5d": 59, "Ce 4f": 25, "Ce 5d": 8, "the rest": 8}, "states_at_the_fermi_level_per_eV_per_atom_of_its_element": {"Ce 5d": 0.32, "Ce 4f": 1.03, "Ir 5d": 0.69}}, "structure": {"cell": {"a": 5.282, "c": 39.457}, "sites": [["Ce", "6c", 0, 0, 0.3535], ["Ce", "6c", 0, 0, 0.4503], ["Ir", "3a", 0, 0, 0], ["Ir", "6c", 0, 0, 0.1111], ["Ir", "6c", 0, 0, 0.2221], ["Ir", "9d", 0.5, 0, 0.5], ["Ir", "18h", 0.166, 0.834, 0.7233]], "relaxed_in": "r²SCAN", "starting_structure": "a calculated one from the Materials Project"}, "ground_state": {"method": "r²SCAN", "program": "our DFT code", "energy_above_hull_meV_per_atom": 9, "magnetic_order": "ferromagnetic", "kind_of_order_is_decided_in_this_method": false}, "notes_on_the_results": {"notes": ["Within 1.5 eV of the Fermi level the density of states, per eV and atom and averaged over about 0.1 eV, is highest (5.15) at +0.80 eV. It stays above half of that from +0.48 to +1.03 eV. Within 1.5 eV of the Fermi level it is lowest (0.82) at +0.10 eV.", "The remaining notes are on the crystal's structure and ground state.", "The magnetic order is undecided, since the lowest states are too close to rank with confidence. DFT often gives a metal weak moments that the real one lacks, so this one's may not be real."]}, "run_times": {"this_property": ["Our DFT code, r²SCAN single point with density of states (18 atoms, 8×8×8 k-mesh, 15×15×15 k-mesh for the density of states, spin-polarised): 4.6 min on 16 vCPUs (AMD EPYC)."]}}